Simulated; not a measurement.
{"formula": "YbFe4Cm3O12", "space_group": "Pm", "property": "magnetic ground state among collinear orders", "method": {"name": "r²SCAN+U (U = 2.5 eV on Fe)", "program": "dft", "known_error": "On oxides and halides with a U in our tests, it told rightly whether a magnet has a net moment or is an antiferromagnet in 158 of 184, missed measured ordered moments by 0.3 μB on average, and gave an order to 10 of 11 that really have none."}, "notes": ["The moments are spins alone, and a site's is that within a sphere whose radius is about 0.4 of its atom's shortest bond.", "A label such as Fe1 counts that element's sites, in the structure's order.", "The values with spin–orbit coupling rest on a further run, with no atom moved and the spins started along c. All the others leave it out.", "Nearly all the compounds of Cm from which the hull is built are copies of like elements' compounds, so a missing competing phase is likelier than usual.", "r²SCAN binds trivalent Yb too weakly, by about 0.6 eV for each Yb atom beyond its usual error, and divalent YbCl₂ by 0.4, in our tests against measurement. It also puts Yb's filled 4f levels too high, which narrows the gap of a compound of divalent Yb or closes it.", "The ground state's two gaps alone don't show whether spin–orbit coupling has inverted the bands.", "Beside the open 4f shell of trivalent Ce, Eu or Yb, the gap in r²SCAN+U usually opens at the 4f levels, and was 4 to 8 times too narrow in our tests on five oxides.", "With spin–orbit coupling a gap in r²SCAN+U is usually too narrow, unless the bands are inverted, so it needn't be nearer the real one than the gap without."], "caution": "Some of these results are doubtful; see the notes after them.", "values": {"magnetic_order": "ferrimagnetic", "kind_of_order_is_decided_in_this_method": true, "net_moment_μB_per_formula_unit": 6.0, "magnetisation_T": 0.3, "site_moments_μB": {"Yb": -0.9, "Fe1": [3.92, -3.92], "Fe2": [3.93, -3.93], "Cm1": 6.36, "Cm2": 6.35, "Cm3": -6.36}, "with_spin_orbit": {"sizes_of_spin_moments_μB": {"Yb": 0.8, "Fe": 3.92, "Cm": 6.17}, "net_spin_moment_μB_per_formula_unit": 5.93}, "without_it_on_the_same_k_points": {"sizes_of_spin_moments_μB": {"Yb": 0.9, "Fe": 3.92, "Cm": 6.36}, "net_spin_moment_μB_per_formula_unit": 6.0}, "list_of_orders": [{"order": "the ground state's order (spins opposed in half of the Cm1–Fe2 pairs at 3.13 Å, all of the Cm2–Cm3 pairs at 3.77 Å, all of the Fe2–Fe2 pairs at 3.81 Å, all of the Fe1–Fe1 pairs at 3.83 Å, all of the Fe1–Fe2 pairs at 3.90 Å, all of the Cm1–Cm3 pairs at 3.93 Å, half of the Fe1–Yb pairs at 3.11 Å and all of the Cm1–Yb pairs at 3.75 Å)", "energy_meV_per_magnetic_atom": -121}, {"order": "spins opposed in half of the Cm1–Fe2 pairs at 3.13 Å, all of the Cm2–Cm3 pairs at 3.77 Å, all of the Fe2–Fe2 pairs at 3.81 Å, all of the Fe1–Fe1 pairs at 3.83 Å, all of the Fe1–Fe2 pairs at 3.90 Å, none of the Cm1–Cm3 pairs at 3.93 Å, half of the Fe1–Yb pairs at 3.11 Å and all of the Cm1–Yb pairs at 3.75 Å", "energy_meV_per_magnetic_atom": -121}, {"order": "spins opposed in half of the Cm1–Fe2 pairs at 3.13 Å, none of the Cm2–Cm3 pairs at 3.77 Å, all of the Fe2–Fe2 pairs at 3.81 Å, all of the Fe1–Fe1 pairs at 3.83 Å, all of the Fe1–Fe2 pairs at 3.90 Å, all of the Cm1–Cm3 pairs at 3.93 Å, half of the Fe1–Yb pairs at 3.11 Å and none of the Cm1–Yb pairs at 3.75 Å", "energy_meV_per_magnetic_atom": -120}, {"order": "Fe opposed to Yb and Cm (spins opposed in all of the Cm1–Fe2 pairs at 3.13 Å, none of the Cm2–Cm3 pairs at 3.77 Å, none of the Fe2–Fe2 pairs at 3.81 Å, none of the Fe1–Fe1 pairs at 3.83 Å, none of the Fe1–Fe2 pairs at 3.90 Å, none of the Cm1–Cm3 pairs at 3.93 Å, all of the Fe1–Yb pairs at 3.11 Å and none of the Cm1–Yb pairs at 3.75 Å)", "energy_meV_per_magnetic_atom": -39}, {"order": "Fe and Cm opposed to Yb (spins opposed in none of the Cm1–Fe2 pairs at 3.13 Å, none of the Cm2–Cm3 pairs at 3.77 Å, none of the Fe2–Fe2 pairs at 3.81 Å, none of the Fe1–Fe1 pairs at 3.83 Å, none of the Fe1–Fe2 pairs at 3.90 Å, none of the Cm1–Cm3 pairs at 3.93 Å, all of the Fe1–Yb pairs at 3.11 Å and all of the Cm1–Yb pairs at 3.75 Å)", "energy_meV_per_magnetic_atom": 0}]}, "structure": {"cell": {"a": 5.372, "b": 7.717, "c": 5.621, "beta": 90.27}, "sites": [["Yb", "1a", 0.0035, 0, -0.0023], ["Fe", "2c", 0.0189, 0.2474, 0.4327], ["Fe", "2c", 0.5181, 0.2465, 0.9322], ["Cm", "1a", 0.5333, 0, 0.492], ["Cm", "1b", 0.0334, 0.5, 0.8744], ["Cm", "1b", 0.5018, 0.5, 0.3707], ["O", "1a", 0.114, 0, 0.3886], ["O", "1a", 0.4004, 0, 0.9004], ["O", "1b", 0.6122, 0.5, 0.9572], ["O", "1b", 0.9225, 0.5, 0.4618], ["O", "2c", 0.2181, 0.2986, 0.1332], ["O", "2c", 0.3222, 0.2985, 0.6304], ["O", "2c", 0.721, 0.1963, 0.227], ["O", "2c", 0.8254, 0.191, 0.7383]], "relaxed_in": "r²SCAN+U (U = 2.5 eV on Fe)", "starting_structure": "a guess, made by putting other elements into another crystal's structure, with its cell estimated from like compounds, by learned potentials and a fit to DFT's volumes"}, "ground_state": {"method": "r²SCAN+U", "program": "dft", "energy_above_hull_meV_per_atom": 9}, "notes_on_the_results": {"notes": ["By their coarse meshes of k-points, the list's energies can be several meV off.", "Fe and Cm spins are opposed in half of the Cm1–Fe2 pairs at 3.12 Å and in half of the Cm3–Fe2 pairs at 3.15 Å. The pairs of Fe and Cm spins that O bridges at over 140° are Fe–O–Fe at 3.81 Å (142 to 147°) and 3.89 Å (145 to 150°), all opposed; and Cm–O–Cm at 5.17 Å (154 to 157°), all parallel.", "This is the lowest state found from 73 collinear starts. The list's distances and energies, per Yb or Fe or Cm atom, are from rougher runs with fewer k-points, on the structure relaxed from parallel spins. With the two compared states relaxed and with the full k-points, this state lies 125 meV per Yb or Fe or Cm atom below the state that parallel spins led to. Some spins of a parallel start turned over by themselves, so there is no relaxed parallel state to compare with. The list leaves out further states, from −119 up. In the list, the states at −39 and 0 are metals.", "The electrons with a U may settle in several states, and this is the lowest that a search found in this cell."]}}